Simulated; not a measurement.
{"formula": "Cd2GeSiAs4", "space_group": "I-4", "property": "point defect", "of": {"defect": "Cd vacancy", "site": ["Cd", "2c", 0, 0.5, 0.25]}, "method": {"name": "HSE06 supercell at one k-point, with the atoms held where r²SCAN+rVV10 left them after a search in PBEsol, and corrected for its size", "program": "VASP 6.6.1, with our DFT code for the band gap and the permittivities, and pydefect 0.10.1 for the correction", "known_error": "This sort of defect wasn't checked systematically, but donors' levels deeper than 0.1 eV were 0.3 eV from measured ones on average, and anion vacancies' 0.5 eV."}, "notes": ["Charges from +2 to −2 were calculated, in a supercell of 48 atoms whose images lie 10.9 Å apart. There, at one mean-value k-point, away from Γ, VASP relaxed 18 defect structures with PBEsol, and then, with r²SCAN+rVV10, the best at each charge that the defect held. A relaxation stops, often at its first step in the second functional, once it is predicted to gain under 4 meV more in the first or 8 meV in the second, and that gain is counted. One that runs out of steps may have up to 50 meV left. The size correction (after Kumagai and Oba) uses a static permittivity of 14.9 to 15.0 by axis. Of two sites it is on the one that is lowest at a charge of −2, by 0.07 eV in PBEsol. Its other charges were started only there, and on another site its levels may differ.", "At a charge of 0 or above, the vacancy's holes can bond the anions around it in many ways. So further starting structures brought those anions together, or moved one towards the empty site. The most promising new structures, if any, were also relaxed in r²SCAN+rVV10, and count where it finds them clearly lower. A still lower one isn't ruled out."], "caution": "Some of these results are doubtful; see the notes after them.", "structure": {"cell": {"a": 5.927, "c": 11.061}, "sites": [["Cd", "2a", 0, 0, 0], ["Cd", "2c", 0, 0.5, 0.25], ["Ge", "2b", 0, 0, 0.5], ["Si", "2d", 0, 0.5, 0.75], ["As", "8g", 0.2158, 0.2557, 0.6278]], "relaxed_in": "r²SCAN+rVV10", "starting_structure": "a calculated one from the Open Quantum Materials Database"}, "values": {"host_band_gap_eV": 1.01}, "ground_state": {"method": "r²SCAN+rVV10", "program": "our DFT code", "energy_above_hull_meV_per_atom": 0, "magnetic_order": "none"}, "notes_on_the_results": {"notes": ["VASP then ran HSE06 on five of the defect's structures and on the perfect cell, with the atoms held. Those are the states that were stable in r²SCAN or might become so, and the hybrid hasn't tested any other charge. The valence-band top is the perfect cell's highest level, moved by r²SCAN's step from its k-point to the true top, and the gap of 1.0 eV is HSE06's by our DFT code.", "A carrier is widely spread in the hybrid. In so small a cell its exchange with itself and the size correction then make its level too deep, so that isn't settled. In our tests such acceptors came out 0.15 to 0.35 eV deeper than measured.", "As the Fermi level rises through the gap, the defect's charge seems to go from +2 to −1, then −2. (+2/−1) isn't settled: at a charge of 0, a further hole may well be held like the one before it, but this method can't show by how much. The charge of +2 may not be stable at all, since the state at a charge of 0 may lie lower. (−1/−2) isn't settled, and came out 0.21 eV above the valence-band top and 0.80 eV below the conduction-band bottom.", "Counting from the valence-band top, the study from r²SCAN+rVV10's energies, in the same gap, has (0/−1) shallow, about 0.016 eV from the valence-band top by a hydrogen-like model; (−1/−2) shallow, about 0.066 eV from the valence-band top by a hydrogen-like model.", "At a charge of −2, its 4 nearest As (at first 2.64 Å away) move about 0.3 Å inwards. At a charge of −1, with one unpaired electron, its 4 nearest As (at first 2.64 Å away) move about 0.35 Å inwards. At a charge of +2, one As atom nearby moves 2.5 Å, into the empty site, and then has 3 As at 2.49 to 2.59 Å.", "At a charge of −1 a carrier has a wide orbital, which in so small a cell gains up to 0.11 eV too much by exchange with itself, so it may be bound that much less.", "These further numbers aren't settled. By HSE06's own states, at +2, +1, 0, −1 and −2, (0/−1) lies 0.45 eV inside the valence band, and (+2/−1) lies 0.05 eV above the valence-band top. The energy of so spread a hole depends on the cell. At its one k-point, the perfect crystal's highest filled level lies 0.40 eV below the valence-band top, and the hole gains up to 0.11 eV by exchange with itself.", "At a charge of +2 it has in effect become As on Cd's site beside a vacancy of As. No barrier to that change was calculated, so a plain vacancy may persist, with other levels. Only the nearest neighbours are listed, so longer bonds may be left out.", "The remaining notes are on the crystal's structure and ground state.", "At its size, the gap in r²SCAN+rVV10 is typically 20 to 40% too narrow, by our tests, and can be under half the real one."]}, "run_times": {"this_property": ["Our DFT code, r²SCAN single point, 2 runs (8 atoms): 8 s (4×4×4 k-mesh) and 16 s (200 k-points) on 4 vCPUs (AMD EPYC).", "Our DFT code, r²SCAN single point with band energies, 3 runs (8 atoms): from 13 s (128 k-points, bands at 3 k-points) to 30 s (128 k-points, bands at 97 k-points) on 4 vCPUs (AMD EPYC), summing to 56 s.", "Our DFT code, HSE06 single point with band energies (8 atoms, 75 k-points, bands at 2 k-points): 71 s on 16 vCPUs (AMD EPYC).", "Our DFT code, r²SCAN DFPT Γ-point phonons, permittivity and Born charges with their ground state (8 atoms, 200 k-points, further k-points of its own for the field's response): 2.4 min on 16 vCPUs (AMD EPYC).", "pydefect, finite-size charge corrections, 18 runs: 2 to 3 s each on 4 vCPUs (AMD EPYC), summing to 43 s.", "Its runs, timed or not, include those on the perfect crystal, and the semilocal search for the defect's structures."]}}